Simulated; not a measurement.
{"formula": "FeHfF6", "space_group": "Immm", "property": "magnetic ordering temperature, exchange couplings and magnons", "method": {"name": "r²SCAN+U (U = 2.5 eV on Fe) fit to collinear orders' energies, with a classical Monte Carlo", "program": "The DFT code and UppASD 6.0.2", "known_error": "On oxides and fluorides with a U it was mostly too low, and came within a quarter of the measured ordering temperature for 7 of 9 in our first test but only 1 of 11 in a second, where it gave 0.1 to 2 times the measured one, and it was far too high for a ferromagnetic iodide."}, "notes": ["The couplings are from the energies of collinear orders, with the relaxed crystal held. 14 runs were made, in cells of up to 32 atoms. The k-meshes have 16 to 32 points.", "The Curie–Weiss temperature is much rougher than an ordering temperature, and can have the wrong sign where couplings compete.", "A coupling's neighbours are the number of such pairs that an atom of its first site has, on average.", "With the same couplings, quantum spins S would have mean-field and Curie–Weiss temperatures (S + 1)/S times as large as these classical ones.", "With a U the couplings and magnons may still be too strong. Classical spins order too low, which can hide that in the temperature.", "The values leave out spin–orbit coupling.", "The remaining notes are on the crystal's structure and ground state.", "In our tests on five chlorides and bromides, the gap in r²SCAN with a U was up to 1.5 eV too narrow. We have tested no fluoride, whose gap may be several eV too narrow.", "r²SCAN+U can choose the wrong magnetic order, or give one to a crystal that really has none.", "With a U, an order of the d orbitals can distort a crystal far more than it really does."], "caution": "Some of these results are doubtful; see the notes after them.", "structure": {"cell": {"a": 5.663, "b": 5.811, "c": 8.168}, "sites": [["Fe", "2a", 0, 0, 0], ["Hf", "2c", 0.5, 0.5, 0], ["F", "4i", 0, 0, 0.2558], ["F", "8n", 0.2501, 0.2562, 0]], "relaxed_in": "r²SCAN+U (U = 2.5 eV on Fe)", "starting_structure": "a calculated one from the Materials Cloud three-dimensional crystals database, as copied in the data set Massive Atomic Diversity"}, "values": {"neel_temperature_K": 1.8, "mean_field_temperature_K": 3.8, "curie_weiss_temperature_K": -4.0, "model_keeps_the_order": true, "magnon_bandwidth_meV": 0.53, "mean_spins_with_what_they_induce_μB": {"Fe": 4.0}, "chief_couplings": [{"pair": "Fe–Fe", "distance_Å": 5.66, "neighbours": 2, "spins": "opposed", "J_meV": -0.03}, {"pair": "Fe–Fe", "distance_Å": 5.76, "neighbours": 8, "spins": "half opposed", "J_meV": 0.01}, {"pair": "Fe–Fe", "distance_Å": 5.81, "neighbours": 2, "spins": "parallel", "J_meV": -0.03}, {"pair": "Fe–Fe", "distance_Å": 8.11, "neighbours": 4, "spins": "opposed", "J_meV": -0.24}]}, "ground_state": {"method": "r²SCAN+U", "program": "dft", "energy_above_hull_meV_per_atom": 17, "magnetic_order": "antiferromagnetic"}, "notes_on_the_results": {"notes": ["They are fitted to E = −Σ J e·e over pairs of unit vectors, so a positive J favours parallel spins. There are 5 couplings, out to 8.1 Å, which take in those of longer bonds. The fit misses the energies by 0.00 meV per spin, where those energies span 1.1 meV per spin.", "All of one atom's couplings add up to: Fe +0.98 meV. In such a sum each counts as positive where it favours this order. In the model, parallel spins lie 1.0 meV per spin above this order, with the structure held.", "In the model this order is stable against every small turn, so no spiral, canting or other order lies lower.", "Its layers or chains are hardly coupled, or their couplings cancel, and a lone layer or chain of such spins never quite orders. So the Monte Carlo's figure is only an estimate: the temperature at which the order spreads across the finite sample that was simulated, or across one of its layers. Whether and where the real crystal orders would depend on its anisotropy and on quantum fluctuations, which are left out.", "The magnons are from linear spin-wave theory without anisotropy, and long waves travel at 0.44 km/s in the fastest direction. The long waves' speed in the slowest direction couldn't be settled. But the long waves depend too much on distant couplings for that to be given as a value.", "The remaining notes are on the crystal's structure and ground state.", "The crystal's relaxation began in space group Fm-3m with 8 atoms in the primitive cell, and didn't keep that symmetry."]}, "run_times": {"this_property": ["r²SCAN+U single point, 4 runs (spin-polarised): from 34 s (16 atoms, 32 k-points) to 2.1 min (32 atoms, 16 k-points) on 4 vCPUs (Intel Xeon), summing to 5.5 min.", "r²SCAN+U single point, 10 runs (32 atoms, 16 k-points, spin-polarised): 17 to 68 s each on 16 vCPUs, summing to 6.8 min.", "UppASD, classical Heisenberg Monte Carlo temperature scan with the model's ground state and spin waves (2 spins and 16 couplings per cell, supercells of some thousands of spins): 22 s on 16 vCPUs (AMD EPYC).", "Together these used 2.3 vCPU-hours."]}}